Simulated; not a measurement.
{"material": "amorphous SiO₂/largely crystalline HfO₂ with an oxide layer of 75% V and 25% Sr", "family": "dipole layers between amorphous silica and largely crystalline hafnia", "design": {"dopant": "V", "codopant": "Sr", "share": 25}, "added_cations_1e14_per_cm2": {"Sr": 1.81, "V": 5.44}, "method": "Learned potentials made this structure. NEP89 quenched the two films, and PET-MAD relaxed them, and then, with every mass set to 25 u, melted the middle of the stack at 5000 K, held it at 3200 K for 4.5 ps, cooled it to 1400 K in 9 ps and then to 100 K, and relaxed it. r²SCAN at 500 eV (PAW, Γ point, dipole correction) then relaxed it for up to 12 steps, towards 0.12 eV/Å. Atoms tagged 0 stayed where the potentials put them, and those tagged 2 moved as one body. The undoped stacks' and crystalline oxides' values were calculated beforehand in the DFT code, with the same PAW files. A threshold shift is the vacuum step of a blank, which is the same stack with a layer of HfO₂, less this stack's.", "check_against_measurements": "This method missed its check: for six elements, differences between mean shifts were 0.32 V off, where 0.25 was allowed and predicting no change gives 0.44. That supports a large change's direction, and not its size. The other quantities are unchecked. Measured with Sr alone, in other stacks: the most negative of five caps of unknown dose (Kirsch et al., Applied Physics Letters, 2008), whose shifts were 0.25 to 0.6 V in size (Sivasubramani et al., VLSI Symposium 2007). No measured shift was compared for V.", "limits": "There is no silicon channel, gate metal or fixed charge, and the layer was put at the interface by hand. The potentials have no explicit long-range electrostatics. PET-MAD's energies favour large dipoles more than r²SCAN's do, so it probably exaggerates differences between layers. The slab's free faces can set its gap. The melt's height is fixed by an assumed volume for each oxide, which the added thickness mostly repeats.", "note": "This is one small glass. Its step scatters from glass to glass by 0.6 to 1.2 V, depending on the layer, so only the mean of many is a prediction. A state's shares are as the DFT code divides it among the atoms, and another division would give other shares.", "zero_of_the_shifts": "The blank only adds HfO₂ to HfO₂, which should shift nothing, yet its vacuum step lies 0.26 ± 0.05 V from that of the stack with no layer, for an unknown cause. So the zero of these shifts is unsure by about that much, and those from the blank were mostly more negative than the measured ones.", "threshold_shift_of_all_cells_V": {"mean": -0.378, "standard_error": 0.071, "cells": 126, "mean_from_the_stack_with_no_layer": -0.111}, "r2SCAN": {"vacuum_step_hafnia_less_silica_eV": -0.675, "slab_gap_eV": 2.085, "highest_filled_state_shares": {"O": 0.95, "Si": 0.0, "Hf": 0.05, "V": 0.0, "Sr": 0.0}, "lowest_empty_state_shares": {"O": 0.24, "Si": 0.0, "Hf": 0.02, "V": 0.73, "Sr": 0.0}, "threshold_shift_V": -0.969, "largest_force_left_eV_per_angstrom": 0.099, "dopants": {"Sr": {"effective_coordination_number": 6.04, "oxygen_bond_angstrom": 2.57, "share_of_its_oxygens_on_Si": 0.09, "share_of_its_oxygens_on_Hf": 0.45}, "V": {"effective_coordination_number": 3.88, "oxygen_bond_angstrom": 1.725, "share_of_its_oxygens_on_Si": 0.08, "share_of_its_oxygens_on_Hf": 0.62}}, "Si_O_Si_bridges": 45, "oxygens_on_one_Si": 6, "O_O_bonds": 0}, "structure_from_the_learned_potentials": {"cell_angstrom": [10.5, 10.5, 30.0], "elements": "O Si Si O O Si Si O O Si O O Si O O O O O Si O O O O O O O O O Si O O Si O O O Si Si O O O Si O O O Si O O Si O O Si Si Si O Si O O O O Si O O Si Si Si O Si Si O O O O O O Hf O Hf Hf O O O O Hf Hf O Hf O O O O O O Hf Hf O O Hf Hf O O Hf O O Hf Hf O O O O Hf Hf O O Hf O O Hf O O O O O Hf O O Hf O Hf O Hf O O O O Hf O O O Hf O O O O Hf V O O Sr O V V Sr O O O O O O O O V V O O O O V O O", "tags": "0111010000010110100011110101010100000000111101111010001110010101110110011122112221212211122212112211221222211112112111221212121112222212112211211111111111111111111111111", "positions_angstrom": [[0.079, 10.281, 7.8], [6.237, 5.192, 14.16], [6.974, 5.823, 11.284], [1.093, 3.621, 9.978], [1.404, 2.57, 7.597], [6.985, 3.403, 9.256], [5.028, 10.358, 7.165], [2.867, 2.865, 5.486], [10.083, 4.404, 7.82], [9.795, 4.608, 6.209], [2.537, 8.238, 8.569], [8.479, 3.05, 9.785], [1.362, 2.436, 5.975], [9.142, 9.138, 11.857], [5.06, 0.378, 11.254], [9.0, 10.304, 5.641], [8.131, 6.906, 10.886], [5.268, 10.115, 8.744], [1.043, 3.939, 8.396], [8.203, 4.44, 5.857], [8.711, 9.102, 9.276], [5.571, 6.579, 11.589], [10.073, 2.714, 11.92], [0.714, 9.034, 10.243], [4.459, 1.349, 6.861], [1.076, 10.252, 12.569], [0.972, 0.906, 5.585], [4.173, 8.398, 10.504], [0.024, 10.211, 6.163], [0.696, 5.051, 12.205], [4.045, 9.175, 6.632], [5.996, 1.706, 11.436], [6.815, 3.069, 7.641], [0.403, 8.743, 5.642], [2.076, 5.134, 8.002], [9.358, 0.05, 8.853], [3.682, 5.298, 8.223], [0.218, 3.483, 5.448], [10.279, 6.094, 5.759], [7.656, 1.917, 5.522], [4.16, 6.817, 10.888], [0.696, 7.682, 12.537], [7.195, 5.187, 12.786], [3.268, 0.974, 13.93], [0.621, 7.326, 6.382], [3.951, 5.648, 9.785], [5.383, 2.541, 12.642], [5.256, 9.601, 10.285], [6.664, 9.025, 10.794], [2.228, 7.192, 6.171], [0.265, 9.09, 11.819], [4.264, 2.882, 6.332], [7.805, 0.562, 6.386], [8.265, 0.832, 7.932], [8.959, 2.039, 10.956], [5.899, 2.455, 9.988], [6.782, 4.889, 9.95], [6.435, 10.212, 6.382], [4.238, 3.925, 7.59], [1.39, 6.431, 11.811], [4.31, 6.599, 7.47], [1.244, 6.564, 10.203], [3.308, 7.849, 7.18], [0.937, 3.555, 11.601], [1.122, 7.846, 9.22], [9.757, 0.864, 10.167], [7.058, 3.302, 6.07], [8.172, 8.528, 10.697], [3.035, 6.531, 12.069], [5.545, 3.432, 5.453], [0.199, 7.421, 7.966], [7.618, 1.469, 11.689], [1.579, 0.352, 20.654], [9.844, 1.962, 18.806], [4.205, 3.778, 23.026], [0.323, 3.781, 24.5], [5.412, 8.931, 20.383], [3.877, 6.912, 14.402], [5.62, 5.533, 22.543], [3.09, 5.528, 22.738], [2.765, 0.277, 24.549], [8.628, 2.216, 15.62], [6.868, 2.027, 24.127], [2.425, 7.463, 17.894], [8.342, 5.529, 22.738], [6.869, 9.027, 24.127], [5.766, 9.692, 16.713], [2.153, 5.885, 14.591], [4.24, 0.26, 20.84], [8.014, 7.277, 24.55], [5.574, 3.781, 24.498], [5.618, 2.031, 22.541], [5.573, 1.948, 20.437], [1.62, 9.026, 24.128], [6.698, 0.088, 20.283], [7.438, 2.516, 19.975], [1.619, 5.527, 24.129], [4.206, 7.278, 23.028], [7.265, 5.154, 19.982], [0.273, 4.049, 15.701], [1.619, 2.027, 24.126], [0.323, 0.281, 24.5], [1.966, 5.512, 17.265], [9.456, 3.778, 23.026], [9.455, 7.28, 23.027], [0.323, 7.283, 24.503], [0.368, 2.032, 22.543], [2.843, 3.325, 15.512], [1.976, 6.618, 19.727], [0.332, 5.531, 20.385], [3.695, 5.5, 20.116], [3.092, 9.027, 22.738], [9.644, 3.791, 20.862], [3.731, 2.909, 13.666], [8.015, 0.277, 24.549], [1.785, 4.089, 20.359], [5.678, 7.809, 17.395], [4.52, 3.703, 20.768], [2.764, 7.275, 24.551], [3.091, 2.03, 22.737], [4.366, 7.213, 20.964], [8.341, 9.029, 22.738], [2.944, 0.231, 19.109], [2.765, 3.777, 24.552], [10.006, 7.363, 20.878], [9.455, 0.279, 23.025], [1.944, 1.869, 18.653], [8.311, 0.708, 19.215], [9.536, 0.308, 20.903], [4.204, 0.279, 23.026], [5.573, 0.282, 24.499], [0.37, 5.533, 22.544], [8.341, 2.029, 22.737], [5.572, 7.281, 24.502], [0.241, 9.232, 20.393], [0.37, 9.031, 22.542], [4.114, 8.883, 18.716], [9.495, 9.979, 16.385], [6.87, 5.527, 24.128], [5.62, 9.031, 22.544], [3.745, 7.592, 16.286], [7.19, 1.288, 17.554], [8.015, 3.777, 24.551], [0.743, 2.237, 20.26], [1.814, 4.685, 15.791], [9.654, 5.175, 18.792], [2.286, 3.067, 12.337], [8.995, 5.503, 16.431], [3.447, 0.43, 16.857], [8.289, 4.108, 19.415], [2.338, 10.058, 13.864], [0.607, 1.534, 16.526], [7.864, 7.7, 16.87], [9.222, 9.314, 18.912], [4.645, 4.839, 13.862], [3.413, 8.697, 13.666], [4.785, 1.41, 18.638], [5.905, 6.692, 14.822], [5.555, 1.974, 15.762], [7.695, 3.819, 17.679], [7.279, 2.638, 16.368], [9.329, 8.615, 17.252], [1.515, 9.958, 15.248], [0.205, 7.582, 17.121], [1.555, 9.175, 18.755], [6.533, 7.988, 19.129], [5.071, 0.764, 16.947], [6.967, 4.27, 15.252], [4.328, 6.238, 18.412]]}, "structure_after_r2SCAN": {"cell_angstrom": [10.5, 10.5, 30.0], "elements": "O Si Si O O Si Si O O Si O O Si O O O O O Si O O O O O O O O O Si O O Si O O O Si Si O O O Si O O O Si O O Si O O Si Si Si O Si O O O O Si O O Si Si Si O Si Si O O O O O O Hf O Hf Hf O O O O Hf Hf O Hf O O O O O O Hf Hf O O Hf Hf O O Hf O O Hf Hf O O O O Hf Hf O O Hf O O Hf O O O O O Hf O O Hf O Hf O Hf O O O O Hf O O O Hf O O O O Hf V O O Sr O V V Sr O O O O O O O O V V O O O O V O O", "tags": "0111010000010110100011110101010100000000111101111010001110010101110110011122112221212211122212112211221222211112112111221212121112222212112211211111111111111111111111111", "positions_angstrom": [[0.079, 10.281, 7.8], [6.242, 5.092, 13.968], [6.977, 5.809, 11.166], [1.089, 3.599, 9.97], [1.404, 2.57, 7.597], [6.986, 3.396, 9.241], [5.028, 10.358, 7.165], [2.867, 2.865, 5.486], [10.083, 4.404, 7.82], [9.795, 4.608, 6.209], [2.537, 8.238, 8.569], [8.47, 3.073, 9.818], [1.362, 2.436, 5.975], [9.12, 9.102, 11.844], [5.059, 0.354, 11.245], [9.0, 10.304, 5.641], [8.135, 6.892, 10.796], [5.268, 10.115, 8.744], [1.043, 3.939, 8.396], [8.203, 4.44, 5.857], [8.702, 9.11, 9.256], [5.584, 6.568, 11.536], [10.075, 2.685, 11.929], [0.685, 9.003, 10.233], [4.459, 1.349, 6.861], [1.055, 10.206, 12.542], [0.972, 0.906, 5.585], [4.162, 8.379, 10.475], [0.024, 10.211, 6.163], [0.684, 5.015, 12.182], [4.045, 9.175, 6.632], [6.02, 1.664, 11.406], [6.815, 3.069, 7.641], [0.403, 8.743, 5.642], [2.076, 5.134, 8.002], [9.358, 0.05, 8.853], [3.682, 5.298, 8.223], [0.218, 3.483, 5.448], [10.279, 6.094, 5.759], [7.656, 1.917, 5.522], [4.162, 6.804, 10.854], [0.679, 7.632, 12.513], [7.216, 5.087, 12.606], [3.244, 0.902, 13.86], [0.621, 7.326, 6.382], [3.95, 5.621, 9.778], [5.44, 2.5, 12.616], [5.244, 9.584, 10.273], [6.651, 8.993, 10.758], [2.228, 7.192, 6.171], [0.24, 9.044, 11.808], [4.264, 2.882, 6.332], [7.805, 0.562, 6.386], [8.265, 0.832, 7.932], [8.965, 2.028, 10.953], [5.913, 2.443, 9.977], [6.752, 4.916, 9.817], [6.435, 10.212, 6.382], [4.238, 3.925, 7.59], [1.384, 6.388, 11.787], [4.31, 6.599, 7.47], [1.255, 6.539, 10.181], [3.308, 7.849, 7.18], [0.941, 3.516, 11.593], [1.125, 7.831, 9.215], [9.777, 0.878, 10.146], [7.058, 3.302, 6.07], [8.163, 8.516, 10.665], [3.034, 6.489, 12.021], [5.545, 3.432, 5.453], [0.199, 7.421, 7.966], [7.633, 1.399, 11.643], [1.564, 0.243, 20.338], [9.827, 1.868, 18.516], [4.196, 3.668, 22.707], [0.314, 3.67, 24.182], [5.413, 8.832, 20.082], [3.921, 6.819, 14.21], [5.611, 5.423, 22.224], [3.081, 5.418, 22.419], [2.756, 0.166, 24.23], [8.649, 2.102, 15.295], [6.859, 1.917, 23.808], [2.487, 7.389, 17.669], [8.333, 5.418, 22.42], [6.86, 8.916, 23.808], [5.814, 9.561, 16.435], [2.194, 5.788, 14.458], [4.229, 0.165, 20.528], [8.005, 7.166, 24.232], [5.564, 3.671, 24.18], [5.608, 1.92, 22.222], [5.571, 1.85, 20.137], [1.61, 8.915, 23.809], [6.691, -0.005, 19.988], [7.433, 2.409, 19.665], [1.61, 5.416, 23.81], [4.197, 7.168, 22.709], [7.292, 5.042, 19.647], [0.364, 3.885, 15.514], [1.61, 1.917, 23.808], [0.314, 0.17, 24.181], [1.978, 5.413, 17.13], [9.447, 3.668, 22.708], [9.446, 7.169, 22.708], [0.314, 7.172, 24.184], [0.359, 1.921, 22.224], [2.992, 3.289, 15.452], [1.993, 6.542, 19.488], [0.333, 5.439, 20.067], [3.705, 5.395, 19.844], [3.082, 8.917, 22.42], [9.639, 3.688, 20.544], [3.771, 2.818, 13.611], [8.006, 0.166, 24.23], [1.771, 3.975, 20.06], [5.742, 7.674, 17.115], [4.514, 3.588, 20.452], [2.755, 7.164, 24.232], [3.082, 1.919, 22.419], [4.376, 7.121, 20.655], [8.332, 8.918, 22.42], [2.944, 0.129, 18.806], [2.756, 3.667, 24.233], [9.981, 7.261, 20.539], [9.446, 0.168, 22.706], [1.941, 1.76, 18.342], [8.299, 0.599, 18.944], [9.514, 0.173, 20.59], [4.195, 0.168, 22.707], [5.564, 0.172, 24.18], [0.361, 5.422, 22.225], [8.332, 1.919, 22.418], [5.563, 7.171, 24.183], [0.229, 9.119, 20.064], [0.36, 8.921, 22.224], [4.115, 8.774, 18.437], [9.449, 9.78, 15.904], [6.861, 5.416, 23.809], [5.611, 8.921, 22.225], [3.783, 7.496, 16.053], [7.206, 1.136, 17.234], [8.006, 3.666, 24.232], [0.751, 2.138, 19.953], [1.876, 4.585, 15.664], [9.684, 5.046, 18.466], [2.29, 3.022, 12.315], [9.036, 5.355, 16.109], [3.486, 0.282, 16.584], [8.323, 3.985, 19.103], [2.371, 9.951, 13.772], [0.512, 1.394, 16.267], [7.853, 7.516, 16.561], [9.273, 9.269, 18.51], [4.651, 4.774, 13.669], [3.467, 8.636, 13.486], [4.81, 1.295, 18.328], [5.945, 6.589, 14.631], [5.56, 1.861, 15.475], [7.743, 3.66, 17.372], [7.304, 2.497, 16.076], [9.309, 8.487, 16.878], [1.579, 9.759, 15.163], [0.174, 7.46, 16.784], [1.561, 9.069, 18.448], [6.572, 7.91, 18.846], [5.104, 0.63, 16.658], [6.963, 4.148, 15.028], [4.36, 6.136, 18.154]]}, "run_times": ["melt and quench of 2 cells with the learned potential PET-MAD, 64 runs (169 atoms): 2,301 to 7,429 s each on 4 vCPUs (AMD EPYC, Intel Xeon).", "r²SCAN relaxation, 128 runs (169 atoms): 111 to 795 s each on 16 vCPUs (AMD EPYC, Intel Xeon).", "HSE06 single point, 4 runs (169 atoms): 723 to 1,147 s each on 16 vCPUs (AMD EPYC, Intel Xeon)."]}